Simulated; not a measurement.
{"formula": "Rb3PuF6", "space_group": "P2_1/c", "property": "Bader charges", "method": {"name": "r²SCAN+U (U = 1 eV on Pu), with Bader's analysis of the density", "program": "our DFT code", "known_error": "In our tests on over 100 crystals, our DFT code's and VASP's mean charges of an element differed by 0.01 e in the median, and by about 0.3 e at most, in perchlorates, where our DFT code's match a calculation with all the electrons."}, "notes": ["A Bader charge is not an oxidation state: in a salt it's usually smaller, and in an alloy it also counts how the atoms share the space.", "Our own script averages the atoms' charges, and gives any maximum of the density on a bond between two like atoms of a non-metal or metalloid to those atoms.", "The values leave out spin–orbit coupling.", "The remaining notes are on the crystal's structure and ground state.", "With spin–orbit coupling a gap in r²SCAN+U is usually too narrow, so it needn't be nearer the real one than the gap without.", "r²SCAN+U can choose the wrong magnetic order, or give one to a crystal that really has none."], "caution": "The crystal's structure or ground state is in some doubt; see the notes after the results.", "values": {"mean_charges_e": {"Rb": 0.91, "Pu": 2.27, "F": -0.83}, "mean_basin_volumes_Å3": {"Rb": 27.1, "Pu": 19.3, "F": 19.0}}, "structure": {"cell": {"a": 6.673, "b": 6.918, "c": 11.541, "beta": 124.71}, "sites": [["Rb", "2a", 0, 0, 0], ["Rb", "4e", 0.2256, 0.0527, 0.7477], ["Pu", "2d", 0.5, 0, 0.5], ["F", "4e", 0.1728, 0.1854, 0.4406], ["F", "4e", 0.2485, 0.7367, 0.4252], ["F", "4e", 0.4002, 0.0651, 0.2756]], "relaxed_in": "r²SCAN+U (U = 1 eV on Pu)", "starting_structure": "a calculated one from the Alexandria database"}, "ground_state": {"method": "r²SCAN+U", "program": "our DFT code", "energy_above_hull_meV_per_atom": 32, "magnetic_order": "ferromagnetic", "kind_of_order_is_decided_in_this_method": false}, "notes_on_the_results": {"notes": ["The remaining notes are on the crystal's structure and ground state.", "The ground state's moments on plutonium are the spins alone, without the orbital moments that spin–orbit coupling brings. The real moments on plutonium, and their order, may be quite different, or they may vanish.", "The magnetic order is undecided, since the lowest states are too close to rank with confidence."]}, "run_times": {"this_property": ["Our DFT code, r²SCAN+U single point with Bader charges (20 atoms, 100 k-points, spin-polarised): 46 s on 16 vCPUs (AMD EPYC)."]}}